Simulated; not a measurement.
{"material": "amorphous As₁₄Te₈₆", "nominal_atomic_percent": {"As": 14.0, "Te": 86.0}, "how_its_cells_were_made": "A learned potential (a NEP) cooled 6 melts of about 100 atoms (starting temperature 1200 K) at 0.7 to 2.1 K/ps, under 0.3 GPa, and another, PET-MAD, annealed them. VASP, in r²SCAN+rVV10 without spin, then relaxed each glass's atoms and volume at 0 K. The melts were cooled under a load, which was chosen to bring six trial glasses near their measured densities. So fast a quench leaves more disorder than a real glass has, and the composition may really crystallise or unmix.", "cells": 6, "density": {"method": "The volume that VASP's r²SCAN+rVV10 gave after the learned potential's quench.", "known_error": "It was about 4% under the measured density in 32 chalcogenide glasses and films.", "g_per_cm3": 5.62}, "thermal_conductivity": {"method": "Calculated by the harmonic theory of Allen and Feldman, in r²SCAN+rVV10 without spin, by our plane-wave PAW DFT code. That relaxed each cell's atoms again at its volume, to 0.003 eV/Å, and found its force constants by perturbation theory, at 300 eV and Γ. They were interpolated to 4×4×4 wavevectors, with the long-ranged forces of the Born charges. Those forces are left out in cells 1, 2, 3, 4 and 6, and the levels there are smeared by 0.05 eV. A mode's diffusivity sums its couplings to the others by the heat flux, and we gave that sum's delta function a Gaussian's standard deviation of 0.25 to 0.27 meV, which is four spacings of the lower half of the modes. The modes have Bose–Einstein statistics, and the structure is frozen at every temperature. Anharmonicity, the long free paths of sound waves, any electrons' heat and a film's interfaces are left out.", "known_error": "It usually reads low, and it failed its check on changes. For about 35 chalcogenide glasses and films at room temperature, it gave a median of about 0.75 of the measured value, and 0.6 to 1.15 for eight in ten. Most bulk selenides read about 0.7, as did Ge₂Sb₂Te₅, the best-measured film, while one laboratory's films and two Te-rich glasses mostly read high. It followed the changes among bulk Ge–Ga–Se glasses, but among like tellurides it did worse than assuming none. Other temperatures are unchecked, and many such glasses soften or crystallise below 600 K.", "numerical_tests": "In tests on about ten chalcogenide cells, another k-point moved the value at 300 K by up to 4%, and the recommended 500 eV by about 1% at most. Leaving out the Born charges' forces lowered it by 2 to 6%. VASP's force constants, with our own sum, gave 7% more in one cell. Twice the atoms moved GeSe₂'s by −1 ± 3%.", "cautions": ["Some of these results are doubtful; see the notes after them."], "at_300_k_w_per_m_k": 0.136, "its_standard_error_over_the_cells": 0.004, "by_cell_at_300_k_w_per_m_k": {"1": 0.132, "2": 0.134, "3": 0.132, "4": 0.139, "5": 0.125, "6": 0.154}, "thermal_diffusivity_at_300_k_mm2_per_s": 0.119, "by_temperature_w_per_m_k": {"100 K": 0.129, "150 K": 0.133, "200 K": 0.135, "250 K": 0.136, "300 K": 0.136, "400 K": 0.136, "500 K": 0.137, "600 K": 0.137}, "notes_on_the_results": {"cautions": ["In cells 1, 3 and 6, some interpolated modes away from Γ are imaginary, and are left out.", "Cell 2: Its response to a field was very uneven, or off by over 10% by the program's estimate, so it was run again without the field."]}}, "minimum_thermal_conductivity": {"method": "Cahill and Pohl's formula, for comparison, with the speeds of sound from Voigt's averages of VASP's r²SCAN+rVV10 elastic constants. For those a learned potential proposed how the ions follow a strain.", "known_error": "It reads high. For about 35 chalcogenides, the value at 300 K was a median 1.3 times the measured one, and 1.1 to 2.1 for eight in ten. Such cells' Young's moduli average about 14% under the measured ones, so the speeds are probably a little low.", "longitudinal_and_transverse_speeds_km_per_s": [2.11, 1.15], "at_300_k_w_per_m_k": 0.22, "at_high_temperature_w_per_m_k": 0.23}, "thermodynamics": {"method": "Our harmonic sums over the same r²SCAN+rVV10 modes of our DFT code, at constant volume.", "known_error": "They weren't checked against measurements. They leave out anharmonicity, expansion, the glass transition and the configurational entropy.", "heat_capacity_j_per_g_k": {"100 K": 0.174, "150 K": 0.191, "200 K": 0.198, "250 K": 0.201, "300 K": 0.203, "400 K": 0.205, "500 K": 0.206, "600 K": 0.206}, "vibrational_entropy_at_300_k_j_per_k_and_mole_of_atoms": 50.7, "zero_point_energy_mev_per_atom": 17.3}, "vibrations": {"method": "Our sums over the same harmonic r²SCAN+rVV10 modes and Allen–Feldman diffusivities of our DFT code, with the cells pooled. A participation ratio is 1 where all atoms share a mode's energy equally.", "known_error": "They weren't checked against measurements. In four cells of various glasses, VASP's wavenumbers agreed within about 5 cm⁻¹ (root mean square). So small a cell describes the lowest band poorly, and overstates a localised mode's participation ratio.", "columns": ["per cent of the modes", "their mean diffusivity in mm²/s", "per cent of the conductivity at 300 K", "their mean participation ratio at Γ", "per cent of the infrared intensity at Γ, by the Born charges of cell 5"], "by_wavenumber_per_cm": {"0 to 20": [4.6, 0.436, 17.1, 0.49, 1.4], "20 to 40": [14.0, 0.241, 29.0, 0.49, 6.2], "40 to 60": [16.6, 0.17, 24.0, 0.47, 10.7], "60 to 80": [16.0, 0.117, 15.9, 0.42, 12.7], "80 to 100": [11.2, 0.074, 7.0, 0.31, 9.6], "100 to 120": [5.8, 0.035, 1.7, 0.15, 13.1], "120 to 140": [6.9, 0.034, 1.9, 0.15, 20.1], "140 to 160": [8.4, 0.029, 2.0, 0.15, 10.4], "160 to 180": [7.4, 0.016, 0.9, 0.11, 5.9], "180 to 200": [5.1, 0.008, 0.3, 0.06, 7.4], "200 to 220": [3.3, 0.004, 0.1, 0.05, 1.4], "220 to 240": [0.8, 0.001, 0.0, 0.03, 1.0], "240 to 260": [0.1, 0.0, 0.0, 0.02, 0.0]}}, "notes_on_the_results": {"remarks": ["2 of the 6 melts showed Bragg peaks at first, and ended amorphous only when cooled again, faster."]}, "run_times": ["r²SCAN+rVV10 relaxation, perturbation theory and Allen–Feldman sums in our DFT code, 5 runs (100 atoms): 3,450 to 4,220 s each on 16 vCPUs (AMD EPYC).", "r²SCAN+rVV10 relaxation, perturbation theory with a field and Allen–Feldman sums in our DFT code, 2 runs (100 atoms): 3,562 to 3,669 s each on 16 vCPUs (AMD EPYC)."]}